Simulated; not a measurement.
{"formula": "Nb2NiS4", "space_group": "Pnnm", "property": "relaxed structure and formation energy", "method": {"name": "r²SCAN", "program": "dft", "known_error": "On magnetic metals in our tests, it missed measured formation enthalpies by 0.08 eV per atom and volumes by 2% on average. Its competing phases and elements may have used one too. Put on one zero, their energies agreed within 0.13 meV per atom in nine of ten, but about one magnetic run in fifty ended in another state."}, "notes": ["A learned potential took the relaxation's first steps, and DFT finished it. No distortion of lower symmetry was looked for, except any that an order of spins or orbitals brings, so the crystal may be unstable against one.", "The hull is built from a list of measured and predicted phases of these elements, in the same method. Most of those were relaxed by a learned potential and then loosely by DFT, which in a few left the potential's cell as it was.", "In our tests the cohesive energies of 22 transition metals missed by 0.4 eV per atom on average, and a compound carries its elements' errors in proportion.", "A label such as S1 counts that element's sites, in the structure's order.", "The formation energy is relative to ferromagnetic fcc Ni, bcc Nb and orthorhombic S₈.", "r²SCAN can give a metal moments that are too large, or that the real one lacks, and can choose the wrong order."], "caution": "Some of these results are doubtful; see the notes after them.", "values": {"formation_energy_eV_per_atom": -1.141, "energy_above_hull_meV_per_atom": 0, "cohesive_energy_eV_per_atom": 5.33, "band_gap_eV": 0.0, "states_at_fermi_level_per_eV_per_atom": 0.03, "unenhanced_sommerfeld_coefficient_mJ_per_K2_per_mol_of_atoms": 0.08, "density_g_per_cm3": 5.32, "volume_Å3_per_atom": 16.63, "magnetic_order": "antiferromagnetic", "kind_of_order_is_decided_in_this_method": true, "net_moment_μB_per_formula_unit": 0.0, "dimensions_of_bonding": 3, "is_polar": false, "nearest_neighbours_Å": {"Ni–S": 2.38, "Nb–S": 2.47}, "neighbours": {"Ni": "6 S (2 at 2.38 and 4 at 2.41 Å) and 2 Nb at 3.02 Å [NiS₆ octahedron]", "Nb": "6 S (3 at 2.47, 1 at 2.50 and 2 at 2.52 Å), 1 Ni at 3.02 Å and 6 Nb (4 at 3.35 and 2 at 3.37 Å) [NbS₆ trigonal prism]", "S1": "1 Ni at 2.38 Å and 3 Nb (2 at 2.47 and 1 at 2.50 Å)", "S2": "2 Ni at 2.41 Å and 3 Nb (1 at 2.47 and 2 at 2.52 Å)"}, "shortest_distances_of_other_pairs_Å": {"Ni–Ni": 3.37}, "lowest_mixture_of_other_formulas": [{"formula": "NiNb3S6", "space_group": "P6_322", "share_of_atoms": 0.952, "formation_energy_eV_per_atom": -1.192, "structure_is_from": "the Materials Project"}, {"formula": "Ni", "share_of_atoms": 0.048}], "energy_above_that_mixture_meV_per_atom": -6}, "structure": {"cell": {"a": 5.78, "b": 11.955, "c": 3.369}, "sites": [["Ni", "2a", 0, 0, 0], ["Nb", "4g", 0.0048, 0.2529, 0], ["S", "4g", 0.3281, 0.8803, 0], ["S", "4g", 0.3294, 0.6184, 0]], "relaxed_in": "r²SCAN", "before_relaxation": {"source": "a guess, made by putting other elements into another crystal's structure, and relaxing or resizing it with learned potentials", "space_group": "Pnnm", "cell": {"a": 5.825, "b": 11.749, "c": 3.38}, "sites": [["Ni", "2a", 0, 0, 0], ["Nb", "4g", 0.0019, 0.2528, 0], ["S", "4g", 0.3312, 0.8828, 0], ["S", "4g", 0.3321, 0.6165, 0]]}}, "notes_on_the_results": {"notes": ["The states at the Fermi level are averaged over about 0.1 eV. Its bands overlap so little that this average may be what gives it most of them, so they and the Sommerfeld coefficient are only rough.", "Through its 6 S, Ni shares faces with 2 Nb, edges with 2 Ni, and corners with 12 Nb. Through its 6 S, Nb shares a face with 1 Ni, edges with 6 Nb, and corners with 6 Ni.", "Learned potentials relaxed some other structures of this formula and put them higher, and DFT didn't calculate them. The nearest are in space groups C2/m and Pnma, and are estimated to lie about 80 and 280 meV per atom higher.", "The relaxed crystal is itself among the listed phases, one built by analogy with a form of CsNb₂S₄.", "Any gap is under 0.05 eV, as the valence and conduction bands touch or nearly do. They are at most 0.03 eV apart.", "Its bands, in r²SCAN, touch or overlap only slightly, and that functional can close a real gap."]}, "run_times": {"relaxation_and_ground_state": ["The learned potential PET-OMat, first guess at the structure, which DFT may not use (14 atoms): 14 s on 4 vCPUs (AMD EPYC).", "r²SCAN single point, 3 runs (14 atoms): from 16 s (162 k-points, light settings) to 26 s (144 k-points, spin-polarised, light settings) on 4 vCPUs (AMD EPYC), summing to 60 s.", "r²SCAN single point, 13 runs (spin-polarised): from 7 s (14 atoms, 162 k-points, light settings) to 74 s (56 atoms, 36 k-points, light settings) on 16 vCPUs (AMD EPYC), summing to 6.1 min.", "r²SCAN relaxation, 3 runs (spin-polarised): from 23 s (14 atoms, 160 k-points, 4 steps) to 64 s (28 atoms, 180 k-points, 4 steps) on 16 vCPUs (AMD EPYC), summing to 1.9 min.", "r²SCAN single point with band energies, 2 runs (28 atoms, 180 k-points, spin-polarised): 60 s (bands at 23 k-points) and 2.6 min (bands at 129 k-points) on 16 vCPUs (AMD EPYC).", "Together these used 3.2 vCPU-hours."]}}